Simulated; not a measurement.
{"formula": "LaAg2Si2", "space_group": "I4/mmm", "property": "plasma frequency and Fermi velocity", "method": {"name": "r²SCAN", "program": "The DFT code and BoltzTraP2 26.3.1", "known_error": "In our tests on 28 metals, its plasma frequencies missed the measured ones by 13% in the median and were mostly too high, most of all in the magnets Fe and FeSn, at 1.7 and 2.6 times the measured."}, "notes": ["BoltzTraP2 interpolated the bands from 180 irreducible k-points. The sums over the Fermi surface are at 300 K, without spin–orbit coupling. The plasma frequency is Drude's, unscreened. All electrons are taken to have one mean free path λ, which isn't calculated. Correlations that make electrons heavier are left out."], "values": {"plasma_frequency_eV": 4.3, "rms_fermi_velocity_1e5_m_per_s": 7.42, "resistivity_times_mean_free_path_1e-16_ohm_m2": 20.6, "lowest_plasma_frequency_eV": 4.14, "highest_plasma_frequency_eV": 4.38, "resistivity_times_mean_free_path_along_best_axis_1e-16_ohm_m2": 19.0, "resistivity_times_mean_free_path_along_worst_axis_1e-16_ohm_m2": 21.5}, "structure": {"cell": {"a": 4.312, "c": 10.633}, "sites": [["La", "2a", 0, 0, 0], ["Ag", "4d", 0, 0.5, 0.25], ["Si", "4e", 0, 0, 0.3899]], "relaxed_in": "r²SCAN", "starting_structure": "a measured one from the Crystallography Open Database"}, "ground_state": {"method": "r²SCAN", "program": "dft", "energy_above_hull_meV_per_atom": 0, "magnetic_order": "none"}, "notes_on_the_results": {"notes": ["The plasma frequency is 4.38 eV in the ab plane and 4.14 along c, with a root mean square of 4.30.", "The resistivity times λ is 21.5 × 10⁻¹⁶ Ω m² in the ab plane and 19.0 along c, with a harmonic mean of 20.6."]}, "run_times": {"this_property": ["r²SCAN single point with band energies, 3 runs (5 atoms, 512 k-points): from 7 s (bands at 180 k-points) to 16 s (bands at 320 k-points) on 4 vCPUs, summing to 31 s.", "BoltzTraP2, band interpolation and Boltzmann transport, 2 runs (5 atoms, 3 bands): 4 s (180 irreducible k-points) and 5 s (89 irreducible k-points) on 4 vCPUs (AMD EPYC).", "Together these used 2.7 vCPU-minutes."]}}